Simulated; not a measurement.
{"formula": "Li2In2SiS6", "space_group": "Cc", "property": "an insulator's quasiparticle gap, as photoemission measures it", "method": {"name": "G₀W₀, starting from the crystal as relaxed in r²SCAN", "program": "dft", "settings": {"start": "HSE06"}, "as_run": ["G₀W₀ from HSE06, by the DFT code, on the structure that r²SCAN relaxed in the DFT code, with the screening's full dependence on frequency and without spin–orbit coupling or phonons."], "by_quantity": ["band gap, least direct gap: G₀W₀ from HSE06"], "in_general": "One step of many-body perturbation theory corrects a starting functional's band edges for screened exchange and correlation. Excitons, phonons and spin–orbit coupling, which usually lower absorption edges, are left out. Started from r²SCAN it averaged 0.1 eV above 24 simple solids' measured gaps, and started from HSE06 0.3, scattering by 0.2. From r²SCAN, shallow filled d levels left gaps too narrow, by 1.4 eV in CuCl and 0.5 in ZnO, probably partly because our basis is incomplete. The DFT code calculates the quasiparticle levels. Our own scripts extrapolate them in plane waves and k-points, interpolate the corrections onto the crystal's denser bands, and for heavy atoms may estimate spin–orbit coupling from its effect in r²SCAN.", "caveats": ["Those differ slightly, which adds to the error of any difference between the runs, and can by itself fail a check."]}, "notes": ["G₀W₀ from HSE06, by the DFT code, on the structure that r²SCAN relaxed in the DFT code, with the screening's full dependence on frequency and without spin–orbit coupling or phonons."], "values": {"band_gap_by_G₀W₀_from_HSE06_in_eV": 4.1, "least_direct_gap_by_G₀W₀_from_HSE06_in_eV": 4.1, "excess_of_the_least_direct_gap_over_the_band_gap_by_G₀W₀_from_HSE06_in_eV": 0}, "structure": {"cell": {"a": 12.17, "b": 7.077, "c": 12.15, "beta": 110.04}, "sites": [["Li", "4a", 0, 0.101, 0], ["Li", "4a", 0.2082, 0.2937, 0.6599], ["In", "4a", 0.0218, 0.4022, 0.3093], ["In", "4a", 0.344, 0.0694, 0.0046], ["Si", "4a", 0.2741, 0.2322, 0.2483], ["S", "4a", 0.0159, 0.2545, 0.4916], ["S", "4a", 0.2007, 0.2563, 0.0638], ["S", "4a", 0.2065, 0.0142, 0.7998], ["S", "4a", 0.2259, 0.4768, 0.3226], ["S", "4a", 0.3953, 0.2293, 0.6189], ["S", "4a", 0.4587, 0.2428, 0.3046]], "relaxed_in": "r²SCAN", "starting_structure": "a measured one from the Crystallography Open Database"}, "notes_on_the_results": {"notes": ["Band gap by G₀W₀: 4.10 eV, direct, at Γ.", "In HSE06, G₀W₀'s two edge states lie 3.26 eV apart. With bare exact exchange in place of HSE06's exchange and correlation they would lie 9.4 eV apart, so screening takes back 5.3 eV. The quasiparticles' weights Z are 0.79 at the top and 0.82 at the bottom.", "Convergence: 15 k-points, with the screening and the empty bands cut off at 100 eV, give an unconverged 3.97 eV. Extrapolating the mesh, from 4 and 15 points, changes that by +0.02 eV. Extrapolating the basis, by runs with harder PAW files and cutoffs of up to 260 eV on a coarser mesh, from r²SCAN, and by a remainder that is fitted to higher cutoffs in small cells, changes it by +0.11 eV. The numerical error is about ±0.06 eV, mostly from the basis.", "Spin–orbit coupling changes r²SCAN's gap by under 0.02 eV."], "on_the_method": {"caveats": ["The numerical error is about ±0.06 eV, mostly from the basis."], "uncertainty_of_the_calculation": {"band gap": "0.06 eV"}}}, "run_times": {"this_calculation": ["G₀W₀@HSE06 quasiparticle energies with their ground state (22 atoms, 4 k-points, 1,188 bands, 100 eV screening cutoff): 2.6 min on 4 vCPUs (Intel Xeon).", "G₀W₀@HSE06 quasiparticle energies with their ground state (22 atoms, 15 k-points, 1,188 bands, 100 eV screening cutoff): 87 s on 60 vCPUs (AMD EPYC).", "G₀W₀@r²SCAN quasiparticle energies with their ground state (22 atoms, 3 k-points, 1,188 bands, 100 eV screening cutoff): 80 s on 4 vCPUs (Intel Xeon).", "G₀W₀@r²SCAN quasiparticle energies with their ground state, 2 runs (22 atoms, 3 k-points): 5.9 min (1,289 bands, 105 eV screening cutoff) and 17 min (2,454 bands, 165 eV screening cutoff) on 16 vCPUs.", "G₀W₀@r²SCAN quasiparticle energies with their ground state (22 atoms, 3 k-points, 4,768 bands, 260 eV screening cutoff): 22 min on 60 vCPUs (AMD EPYC).", "r²SCAN single point with band energies (22 atoms, 24 k-points, bands at 6 k-points): 17 s on 4 vCPUs (AMD EPYC).", "r²SCAN+SOC single point with band energies (22 atoms, 24 k-points, with a search for the band edges over many further k-points): 62 s on 16 vCPUs (AMD EPYC).", "Together these used 30 vCPU-hours."]}}